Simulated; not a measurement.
{"formula": "Zr3Pd2Pt", "space_group": "P2_1/m", "property": "electric field gradients and quadrupole couplings", "method": {"name": "r²SCAN", "program": "our DFT code", "known_error": "These runs use's own PAW data, which differ from the ground state's."}, "notes": ["The gradients are for atoms at rest. Vzz is the tensor's principal value of largest size. A coupling is the size of eQVzz/h, for the isotope's tabulated quadrupole moment Q (Stone, IAEA, INDC(NDS)-0833, 2021). A site's number counts its element's sites in the structure's order.", "Spin–orbit coupling is left out, which can move the gradients at and beside Pt. In our tests it moved some heavy elements' by next to nothing, and Bi's in Bi₂Se₃ by over half.", "We haven't compared a gradient at Pt with measurement, so the known error doesn't cover it."], "caution": "Some of these results are doubtful; see the notes after them.", "values": {"sites": {"Zr1": {"Vzz_1e21_V_per_m2": 6.35, "asymmetry": 0.83, "isotope": "91Zr", "quadrupole_coupling_size_MHz": 27.0, "highest_NQR_line_MHz": 7.35}, "Zr2": {"Vzz_1e21_V_per_m2": -2.71, "asymmetry": 0.58, "isotope": "91Zr", "quadrupole_coupling_size_MHz": 11.5, "highest_NQR_line_MHz": 3.27}, "Zr3": {"Vzz_1e21_V_per_m2": 7.05, "asymmetry": 0.74, "isotope": "91Zr", "quadrupole_coupling_size_MHz": 30.0, "highest_NQR_line_MHz": 8.28}, "Pd1": {"Vzz_1e21_V_per_m2": 8.96, "asymmetry": 0.29, "isotope": "105Pd", "quadrupole_coupling_size_MHz": 143, "highest_NQR_line_MHz": 42.2}, "Pd2": {"Vzz_1e21_V_per_m2": 8.0, "asymmetry": 0.52, "isotope": "105Pd", "quadrupole_coupling_size_MHz": 128, "highest_NQR_line_MHz": 36.6}, "Pt": {"Vzz_1e21_V_per_m2": 25.1, "asymmetry": 0.23, "Vzz_axis": "at 86° to its shortest bond (to Zr)"}}}, "structure": {"cell": {"a": 5.433, "b": 4.381, "c": 9.65, "beta": 95.8}, "sites": [["Zr", "2e", 0.098, 0.25, 0.2833], ["Zr", "2e", 0.2383, 0.25, 0.9537], ["Zr", "2e", 0.3811, 0.25, 0.6187], ["Pd", "2e", 0.5961, 0.25, 0.1998], ["Pd", "2e", 0.8512, 0.25, 0.5289], ["Pt", "2e", 0.7363, 0.25, 0.862]], "relaxed_in": "r²SCAN", "starting_structure": "a guess, made by putting other elements into another crystal's structure, and relaxing or resizing it with learned potentials"}, "ground_state": {"method": "r²SCAN", "program": "our DFT code", "energy_above_hull_meV_per_atom": null, "magnetic_order": "none"}, "notes_on_the_results": {"notes": ["By Löwdin's projections in our DFT code, Pt's d orbitals hold 8.87 electrons, and dxy + dx²−y² − (dxz + dyz)/2 − dz² is −0.05, with z along the axis of Vzz. These counts move charge from anions to cations, so they compare only between sites with like neighbours, and to about 0.03 electron. A positive imbalance makes Vzz more positive, but uneven p orbitals, which aren't counted, often outweigh it.", "The gradient at Pd1, Pd2 and Pt is what is left of large parts that cancel. In our repeats of gradients over 0.3 × 10²¹ V/m² that passed our other checks, our DFT code's and VASP's sizes differed by over a quarter at 3 of 36 sites of Pd.", "At Zr1, Zr2, Zr3, Pd1 and Pd2, a coarser mesh of k-points may change the gradient by up to a quarter, or by 0.04 × 10²¹ V/m² where it is small.", "Where the asymmetry is near 1, Vzz's sign and axis say little.", "The remaining notes are on the crystal's structure and ground state.", "We don't give the energy above the hull, which is in doubt."]}, "run_times": {"this_property": ["Our DFT code, r²SCAN single point with electric field gradients (12 atoms, 810 k-points): 56 s on 16 vCPUs (Intel Xeon).", "Our DFT code, r²SCAN single point with electric field gradients on a coarser k-mesh as a check (12 atoms, 392 k-points): 68 s on 4 vCPUs (Intel Xeon).", "Our DFT code, r²SCAN single point (12 atoms, 392 k-points): 31 s on 16 vCPUs (Intel Xeon).", "Together these used 28 vCPU-minutes."]}}